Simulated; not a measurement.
{"material": "amorphous Hf₀.₇La₀.₃O₁.₃₅N₀.₃₄ on GaN", "family": "amorphous insulators on GaN and silicon carbide", "design": {"channel": "GaN", "host": "Hf", "guest": "La", "share": 0.3, "nitrogen": 0.2}, "what": "one periodic stack of amorphous Hf₀.₇La₀.₃O₁.₃₅N₀.₃₄ and GaN(0001), with two interfaces", "formula": "Ga120Hf28La12H18N136O59", "method": "Quenched from the melt with the learned potential PET-MAD, and partly relaxed in r²SCAN with the channel's inner planes held. The barriers use this stack's line-up, HSE06 edges for the channel, and dielectric-dependent PBE0 edges for the vibrating glass. The channel is two mirrored halves, whose backs are capped with hydrogen and face each other across a gap.", "check_against_measurements": {"summary": "Barriers for holes were compared with 18 photoemission values from three groups, mostly of simple oxides on GaN. A change of insulator within one group's values was 0.63 eV off, against 1.03 eV for predicting no change, but among the metal oxides alone it was hardly better than predicting no change. Barriers for electrons failed the same check (1.6 eV off, no better than no change), and oxynitrides, the interface's own dipole and the other properties are unchecked.", "properties": {"barrier for holes": {"bar": "missed, with an error in a change of 0.63 eV, where 0.5 was allowed and predicting no change gives 1.03", "least_change_taken_as_resolved": "0.65 eV"}}, "failed": {"barrier for electrons": "an error in a change of 1.63 eV, against a bar of 0.50 and 1.60 for predicting no change"}}, "known_limit": "Against 12 measured cases on GaN and SiC, ten of this method's conduction edges were within about 0.8 eV, as often high as low. MgO's was about 3 eV too low, and that of an oxide of Al and Ti 1.5 eV too high. So a change in the barrier for electrons between insulators was no better than predicting none.", "caveats": ["By our own rule, a cell is partly crystallised if its cations' strongest Bragg peak is over half a perfect crystal's. Glassy ones have 0.15 to 0.4 of it, and some lie between.", "The hybrid's gaps of these glasses can miss those of real films by about 2 eV either way. Silica's is 9.9 eV against a measured 8.9 (Afanas'ev and Stesmans, 2000), and MgO's barriers on GaN are 2.3 eV for holes and 0.1 for electrons, against a measured 1.2 and 2.8 (Supardan and colleagues, 2019)."], "against_photoemission": "This very pair wasn't compared. In the check's HfO₂ on GaN, the barrier for holes is 0.31 eV above the median of 2 series of measurements (whose values span 1.3 eV). Nitrogen moves the valence edge, and this design may miss by another amount.", "quench_ps": 13.8, "partly_crystallised": false, "strongest_bragg_peak_of_the_cations": 0.266, "barriers_ev": {"electrons": 1.071, "holes": 0.154}, "r2scan_gap_at_one_k_point_ev": 1.68, "largest_force_left_ev_angstrom": 0.447, "structure_from_learned_potential": {"lattice_angstrom": [[9.567, 5.524, 0.0], [-9.567, 5.524, 0.0], [0.0, 0.0, 46.501]], "sites_fractional": [["Ga", 0.9987, 0.5014, 0.5959], ["Ga", 0.163, 0.8409, 0.6029], ["Ga", 0.9961, 0.0042, 0.6061], ["Ga", 0.1678, 0.3357, 0.606], ["Ga", 0.3322, 0.6721, 0.5992], ["Ga", 0.3341, 0.171, 0.6086], ["Ga", 0.5043, 0.5025, 0.5991], ["Ga", 0.6611, 0.8306, 0.6021], ["Ga", 0.4967, 0.0023, 0.6005], ["Ga", 0.6656, 0.3341, 0.603], ["Ga", 0.8349, 0.6742, 0.6051], ["Ga", 0.8294, 0.1657, 0.6055], ["N", 0.1626, 0.672, 0.5886], ["N", 0.3295, 0.005, 0.5897], ["N", 0.1667, 0.1696, 0.5919], ["N", 0.332, 0.5013, 0.589], ["N", 0.4991, 0.8372, 0.5877], ["N", 0.4985, 0.331, 0.5895], ["N", 0.6716, 0.6704, 0.5882], ["N", 0.8299, 0.0013, 0.5896], ["N", 0.667, 0.1699, 0.589], ["N", 0.8322, 0.5045, 0.5902], ["N", 0.9968, 0.8376, 0.5896], ["N", 1.0, 0.3336, 0.5908], ["Ga", 0.1672, 0.6692, 0.5462], ["Ga", 0.3325, 0.0017, 0.5478], ["Ga", 0.1671, 0.1664, 0.5492], ["Ga", 0.3323, 0.4988, 0.5471], ["Ga", 0.5012, 0.8346, 0.5464], ["Ga", 0.4986, 0.3309, 0.5477], ["Ga", 0.6683, 0.668, 0.5468], ["Ga", 0.8337, 0.0003, 0.5481], ["Ga", 0.6676, 0.1672, 0.5474], ["Ga", 0.831, 0.5009, 0.547], ["Ga", 0.999, 0.8343, 0.548], ["Ga", 0.0001, 0.3306, 0.5474], ["N", 0.0, 0.5, 0.5338], ["N", 0.1667, 0.8333, 0.5338], ["N", 0.0, 0.0, 0.5338], ["N", 0.1667, 0.3333, 0.5338], ["N", 0.3333, 0.6667, 0.5338], ["N", 0.3333, 0.1667, 0.5338], ["N", 0.5, 0.5, 0.5338], ["N", 0.6667, 0.8333, 0.5338], ["N", 0.5, 0.0, 0.5338], ["N", 0.6667, 0.3333, 0.5338], ["N", 0.8333, 0.6667, 0.5338], ["N", 0.8333, 0.1667, 0.5338], ["Ga", 0.0, 0.5, 0.4917], ["Ga", 0.1667, 0.8333, 0.4917], ["Ga", 0.0, 0.0, 0.4917], ["Ga", 0.1667, 0.3333, 0.4917], ["Ga", 0.3333, 0.6667, 0.4917], ["Ga", 0.3333, 0.1667, 0.4917], ["Ga", 0.5, 0.5, 0.4917], ["Ga", 0.6667, 0.8333, 0.4917], ["Ga", 0.5, 0.0, 0.4917], ["Ga", 0.6667, 0.3333, 0.4917], ["Ga", 0.8333, 0.6667, 0.4917], ["Ga", 0.8333, 0.1667, 0.4917], ["N", 0.1667, 0.6667, 0.4779], ["N", 0.3333, 1.0, 0.4779], ["N", 0.1667, 0.1667, 0.4779], ["N", 0.3333, 0.5, 0.4779], ["N", 0.5, 0.8333, 0.4779], ["N", 0.5, 0.3333, 0.4779], ["N", 0.6667, 0.6667, 0.4779], ["N", 0.8333, 1.0, 0.4779], ["N", 0.6667, 0.1667, 0.4779], ["N", 0.8333, 0.5, 0.4779], ["N", 0.0, 0.8333, 0.4779], ["N", 1.0, 0.3333, 0.4779], ["Ga", 0.1667, 0.6667, 0.4358], ["Ga", 0.3333, 1.0, 0.4358], ["Ga", 0.1667, 0.1667, 0.4358], ["Ga", 0.3333, 0.5, 0.4358], ["Ga", 0.5, 0.8333, 0.4358], ["Ga", 0.5, 0.3333, 0.4358], ["Ga", 0.6667, 0.6667, 0.4358], ["Ga", 0.8333, 1.0, 0.4358], ["Ga", 0.6667, 0.1667, 0.4358], ["Ga", 0.8333, 0.5, 0.4358], ["Ga", 0.0, 0.8333, 0.4358], ["Ga", 1.0, 0.3333, 0.4358], ["N", 0.0, 0.5, 0.4221], ["N", 0.1667, 0.8333, 0.4221], ["N", 0.0, 0.0, 0.4221], ["N", 0.1667, 0.3333, 0.4221], ["N", 0.3333, 0.6667, 0.4221], ["N", 0.3333, 0.1667, 0.4221], ["N", 0.5, 0.5, 0.4221], ["N", 0.6667, 0.8333, 0.4221], ["N", 0.5, 0.0, 0.4221], ["N", 0.6667, 0.3333, 0.4221], ["N", 0.8333, 0.6667, 0.4221], ["N", 0.8333, 0.1667, 0.4221], ["Ga", 0.0, 0.5, 0.38], ["Ga", 0.1667, 0.8333, 0.38], ["Ga", 0.0, 0.0, 0.38], ["Ga", 0.1667, 0.3333, 0.38], ["Ga", 0.3333, 0.6667, 0.38], ["Ga", 0.3333, 0.1667, 0.38], ["Ga", 0.5, 0.5, 0.38], ["Ga", 0.6667, 0.8333, 0.38], ["Ga", 0.5, 0.0, 0.38], ["Ga", 0.6667, 0.3333, 0.38], ["Ga", 0.8333, 0.6667, 0.38], ["Ga", 0.8333, 0.1667, 0.38], ["N", 0.1667, 0.6667, 0.3662], ["N", 0.3333, 1.0, 0.3662], ["N", 0.1667, 0.1667, 0.3662], ["N", 0.3333, 0.5, 0.3662], ["N", 0.5, 0.8333, 0.3662], ["N", 0.5, 0.3333, 0.3662], ["N", 0.6667, 0.6667, 0.3662], ["N", 0.8333, 1.0, 0.3662], ["N", 0.6667, 0.1667, 0.3662], ["N", 0.8333, 0.5, 0.3662], ["N", 0.0, 0.8333, 0.3662], ["N", 1.0, 0.3333, 0.3662], ["H", 0.3333, 1.0, 0.3443], ["H", 0.1667, 0.1667, 0.3443], ["H", 0.3333, 0.5, 0.3443], ["H", 0.5, 0.8333, 0.3443], ["H", 0.6667, 0.6667, 0.3443], ["H", 0.6667, 0.1667, 0.3443], ["H", 0.8333, 0.5, 0.3443], ["H", 0.0, 0.8333, 0.3443], ["H", 1.0, 0.3333, 0.3443], ["Ga", 0.0044, 0.5017, 0.0024], ["Ga", 0.1726, 0.8324, 0.9962], ["Ga", 0.0014, 0.9981, 0.9969], ["Ga", 0.1657, 0.3269, 0.999], ["Ga", 0.3332, 0.6622, 0.0007], ["Ga", 0.3342, 0.1645, 0.9974], ["Ga", 0.4956, 0.4937, 0.0001], ["Ga", 0.6678, 0.8356, 0.0097], ["Ga", 0.4997, 0.0002, 0.0014], ["Ga", 0.6698, 0.3323, 0.002], ["Ga", 0.8382, 0.6648, 0.9994], ["Ga", 0.8291, 0.1663, 0.0005], ["N", 0.1698, 0.6693, 0.0145], ["N", 0.3335, 0.9991, 0.0137], ["N", 0.166, 0.1622, 0.0134], ["N", 0.3315, 0.4946, 0.0143], ["N", 0.4991, 0.8323, 0.0151], ["N", 0.5013, 0.3311, 0.0134], ["N", 0.6684, 0.666, 0.0127], ["N", 0.8371, 0.0021, 0.0139], ["N", 0.6657, 0.1639, 0.0152], ["N", 0.8355, 0.5007, 0.0148], ["N", 0.0027, 0.8323, 0.012], ["N", 0.9981, 0.3301, 0.0138], ["Ga", 0.1672, 0.6684, 0.0559], ["Ga", 0.3321, 1.0, 0.0552], ["Ga", 0.1672, 0.1662, 0.055], ["Ga", 0.3324, 0.4987, 0.0558], ["Ga", 0.4973, 0.8332, 0.0573], ["Ga", 0.499, 0.3316, 0.0555], ["Ga", 0.6669, 0.6638, 0.0566], ["Ga", 0.8375, 0.0033, 0.0567], ["Ga", 0.6666, 0.1662, 0.0566], ["Ga", 0.8339, 0.5002, 0.0564], ["Ga", 0.0017, 0.834, 0.0545], ["Ga", 0.0006, 0.3332, 0.0558], ["N", 0.0, 0.5, 0.0696], ["N", 0.1667, 0.8333, 0.0696], ["N", 0.0, 0.0, 0.0696], ["N", 0.1667, 0.3333, 0.0696], ["N", 0.3333, 0.6667, 0.0696], ["N", 0.3333, 0.1667, 0.0696], ["N", 0.5, 0.5, 0.0696], ["N", 0.6667, 0.8333, 0.0696], ["N", 0.5, 0.0, 0.0696], ["N", 0.6667, 0.3333, 0.0696], ["N", 0.8333, 0.6667, 0.0696], ["N", 0.8333, 0.1667, 0.0696], ["Ga", 0.0, 0.5, 0.1117], ["Ga", 0.1667, 0.8333, 0.1117], ["Ga", 0.0, 0.0, 0.1117], ["Ga", 0.1667, 0.3333, 0.1117], ["Ga", 0.3333, 0.6667, 0.1117], ["Ga", 0.3333, 0.1667, 0.1117], ["Ga", 0.5, 0.5, 0.1117], ["Ga", 0.6667, 0.8333, 0.1117], ["Ga", 0.5, 0.0, 0.1117], ["Ga", 0.6667, 0.3333, 0.1117], ["Ga", 0.8333, 0.6667, 0.1117], ["Ga", 0.8333, 0.1667, 0.1117], ["N", 0.1667, 0.6667, 0.1255], ["N", 0.3333, 1.0, 0.1255], ["N", 0.1667, 0.1667, 0.1255], ["N", 0.3333, 0.5, 0.1255], ["N", 0.5, 0.8333, 0.1255], ["N", 0.5, 0.3333, 0.1255], ["N", 0.6667, 0.6667, 0.1255], ["N", 0.8333, 1.0, 0.1255], ["N", 0.6667, 0.1667, 0.1255], ["N", 0.8333, 0.5, 0.1255], ["N", 0.0, 0.8333, 0.1255], ["N", 1.0, 0.3333, 0.1255], ["Ga", 0.1667, 0.6667, 0.1676], ["Ga", 0.3333, 1.0, 0.1676], ["Ga", 0.1667, 0.1667, 0.1676], ["Ga", 0.3333, 0.5, 0.1676], ["Ga", 0.5, 0.8333, 0.1676], ["Ga", 0.5, 0.3333, 0.1676], ["Ga", 0.6667, 0.6667, 0.1676], ["Ga", 0.8333, 1.0, 0.1676], ["Ga", 0.6667, 0.1667, 0.1676], ["Ga", 0.8333, 0.5, 0.1676], ["Ga", 0.0, 0.8333, 0.1676], ["Ga", 1.0, 0.3333, 0.1676], ["N", 0.0, 0.5, 0.1813], ["N", 0.1667, 0.8333, 0.1813], ["N", 0.0, 0.0, 0.1813], ["N", 0.1667, 0.3333, 0.1813], ["N", 0.3333, 0.6667, 0.1813], ["N", 0.3333, 0.1667, 0.1813], ["N", 0.5, 0.5, 0.1813], ["N", 0.6667, 0.8333, 0.1813], ["N", 0.5, 0.0, 0.1813], ["N", 0.6667, 0.3333, 0.1813], ["N", 0.8333, 0.6667, 0.1813], ["N", 0.8333, 0.1667, 0.1813], ["Ga", 0.0, 0.5, 0.2234], ["Ga", 0.1667, 0.8333, 0.2234], ["Ga", 0.0, 0.0, 0.2234], ["Ga", 0.1667, 0.3333, 0.2234], ["Ga", 0.3333, 0.6667, 0.2234], ["Ga", 0.3333, 0.1667, 0.2234], ["Ga", 0.5, 0.5, 0.2234], ["Ga", 0.6667, 0.8333, 0.2234], ["Ga", 0.5, 0.0, 0.2234], ["Ga", 0.6667, 0.3333, 0.2234], ["Ga", 0.8333, 0.6667, 0.2234], ["Ga", 0.8333, 0.1667, 0.2234], ["N", 0.1667, 0.6667, 0.2372], ["N", 0.3333, 1.0, 0.2372], ["N", 0.1667, 0.1667, 0.2372], ["N", 0.3333, 0.5, 0.2372], ["N", 0.5, 0.8333, 0.2372], ["N", 0.5, 0.3333, 0.2372], ["N", 0.6667, 0.6667, 0.2372], ["N", 0.8333, 1.0, 0.2372], ["N", 0.6667, 0.1667, 0.2372], ["N", 0.8333, 0.5, 0.2372], ["N", 0.0, 0.8333, 0.2372], ["N", 1.0, 0.3333, 0.2372], ["H", 0.3333, 1.0, 0.2591], ["H", 0.1667, 0.1667, 0.2591], ["H", 0.3333, 0.5, 0.2591], ["H", 0.5, 0.8333, 0.2591], ["H", 0.6667, 0.6667, 0.2591], ["H", 0.6667, 0.1667, 0.2591], ["H", 0.8333, 0.5, 0.2591], ["H", 0.0, 0.8333, 0.2591], ["H", 1.0, 0.3333, 0.2591], ["Hf", 0.7809, 0.9657, 0.662], ["La", 0.3206, 0.8294, 0.6712], ["La", 0.6611, 0.9545, 0.7949], ["O", 0.1916, 0.3028, 0.7259], ["Hf", 0.2953, 0.5154, 0.8698], ["O", 0.2485, 0.8476, 0.7885], ["La", 0.6646, 0.4981, 0.6725], ["Hf", 0.6997, 0.4649, 0.8778], ["Hf", 0.3167, 0.8253, 0.8286], ["O", 0.137, 0.6446, 0.75], ["O", 0.0159, 0.9958, 0.8237], ["O", 0.8244, 0.879, 0.6977], ["O", 0.3489, 0.1894, 0.6479], ["O", 0.3528, 0.587, 0.7481], ["O", 0.3519, 0.7107, 0.8581], ["N", 0.1448, 0.3216, 0.9587], ["La", 0.5738, 0.7178, 0.7147], ["O", 0.235, 0.312, 0.8564], ["O", 0.9805, 0.3657, 0.9176], ["O", 0.8033, 0.1405, 0.9599], ["O", 0.0126, 0.1473, 0.8972], ["O", 0.1213, 0.9841, 0.7021], ["O", 0.6829, 0.5866, 0.7209], ["N", 0.9552, 0.7277, 0.7685], ["La", 0.1317, 0.4762, 0.717], ["O", 0.6353, 0.8081, 0.6415], ["Hf", 0.6227, 0.6545, 0.8231], ["O", 0.6766, 0.8401, 0.8386], ["Hf", 0.1071, 0.1102, 0.8623], ["O", 0.5612, 0.2057, 0.6993], ["O", 0.2174, 0.0756, 0.8965], ["O", 0.8457, 0.674, 0.6459], ["O", 0.7095, 0.328, 0.9633], ["Hf", 0.3484, 0.7657, 0.7609], ["Hf", 0.3031, 0.3944, 0.7647], ["O", 0.4804, 0.5055, 0.7943], ["Hf", 0.1775, 0.5025, 0.9394], ["O", 0.7542, 0.1257, 0.9014], ["Hf", 0.3655, 0.5334, 0.6571], ["O", 0.0907, 0.6592, 0.829], ["O", 0.0155, 0.5189, 0.9622], ["Hf", 0.0969, 0.6555, 0.8749], ["N", 0.6211, 0.984, 0.6909], ["Hf", 0.1169, 0.834, 0.7338], ["N", 0.968, 0.9849, 0.6458], ["N", 0.8367, 0.4314, 0.7852], ["O", 0.8017, 0.3541, 0.858], ["Hf", 0.6404, 0.1504, 0.6623], ["O", 0.5373, 0.8152, 0.9176], ["O", 0.9683, 0.1807, 0.8466], ["Hf", 0.3891, 0.0764, 0.8707], ["Hf", 0.8691, 0.2791, 0.7656], ["Hf", 0.4153, 0.3317, 0.8329], ["N", 0.5037, 0.2985, 0.87], ["Hf", 0.8556, 0.4999, 0.9388], ["O", 0.2213, 0.8615, 0.8659], ["Hf", 0.9767, 0.166, 0.9391], ["O", 0.9143, 0.2751, 0.7243], ["O", 0.1926, 0.3696, 0.6457], ["N", 0.99, 0.9985, 0.9556], ["N", 0.3371, 0.6673, 0.961], ["O", 0.6384, 0.5656, 0.9048], ["Hf", 0.5533, 0.0468, 0.725], ["O", 0.5157, 0.0008, 0.9615], ["Hf", 0.0248, 0.6156, 0.7876], ["Hf", 0.0023, 0.849, 0.6678], ["O", 0.3395, 0.6433, 0.6918], ["Hf", 0.6507, 0.1579, 0.9345], ["O", 0.1089, 0.9979, 0.7578], ["La", 0.6651, 0.4953, 0.7644], ["O", 0.6524, 0.1468, 0.7611], ["O", 0.471, 0.0311, 0.907], ["N", 0.9015, 0.0576, 0.7739], ["La", 0.9828, 0.0856, 0.7249], ["O", 0.0932, 0.4683, 0.8656], ["N", 0.0826, 0.3686, 0.7775], ["O", 0.5085, 0.5052, 0.9606], ["O", 0.5524, 0.8716, 0.7482], ["O", 0.698, 0.3452, 0.9129], ["N", 0.3291, 0.1663, 0.957], ["O", 0.7227, 0.5584, 0.8374], ["O", 0.4422, 0.4706, 0.6903], ["La", 0.6479, 0.7099, 0.9398], ["O", 0.1512, 0.8463, 0.6428], ["La", 0.4148, 0.3431, 0.9236], ["O", 0.0607, 0.7246, 0.6976], ["Hf", 0.1687, 0.0027, 0.939], ["O", 0.3236, 0.6766, 0.6382], ["N", 0.4884, 0.0147, 0.8395], ["Hf", 0.9208, 0.2788, 0.8784], ["O", 0.2112, 0.6703, 0.9095], ["O", 0.6787, 0.3353, 0.643], ["N", 0.2009, 0.8524, 0.9555], ["O", 0.4822, 0.0078, 0.6401], ["O", 0.8203, 0.6362, 0.9592], ["Hf", 0.711, 0.3004, 0.8188], ["Hf", 0.0306, 0.2014, 0.8045], ["O", 0.2373, 0.2509, 0.7978], ["La", 0.5946, 0.9205, 0.8752], ["N", 0.8081, 0.1505, 0.6454], ["Hf", 0.9426, 0.8939, 0.7863], ["O", 0.311, 0.4812, 0.91], ["O", 0.4657, 0.5329, 0.8502], ["O", 0.9169, 0.5935, 0.8966], ["O", 0.7293, 0.7579, 0.7866], ["N", 0.3388, 0.9235, 0.7322], ["N", 0.5343, 0.2872, 0.8048], ["O", 0.424, 0.765, 0.8003], ["Hf", 0.3627, 0.8305, 0.937], ["O", 0.5204, 0.5197, 0.6381], ["La", 0.3449, 0.1053, 0.7812], ["La", 0.3348, 0.2182, 0.6941], ["O", 0.8075, 0.1918, 0.8077], ["O", 0.2797, 0.1154, 0.8389], ["O", 0.4167, 0.309, 0.7497]]}, "structure_after_r2scan": {"lattice_angstrom": [[9.567, 5.524, 0.0], [-9.567, 5.524, 0.0], [0.0, 0.0, 46.501]], "sites_fractional": [["Ga", 0.9991, 0.5009, 0.5965], ["Ga", 0.1628, 0.8396, 0.6037], ["Ga", 0.997, 0.0023, 0.6064], ["Ga", 0.1661, 0.333, 0.6054], ["Ga", 0.3333, 0.6704, 0.5997], ["Ga", 0.3347, 0.1708, 0.609], ["Ga", 0.5044, 0.5022, 0.5997], ["Ga", 0.6624, 0.8306, 0.6018], ["Ga", 0.4953, 0.9999, 0.6012], ["Ga", 0.6655, 0.3319, 0.6034], ["Ga", 0.8347, 0.6725, 0.6054], ["Ga", 0.8285, 0.1636, 0.6057], ["N", 0.1638, 0.6712, 0.589], ["N", 0.3291, 0.004, 0.5901], ["N", 0.1673, 0.1682, 0.5918], ["N", 0.3318, 0.4997, 0.5889], ["N", 0.4992, 0.8361, 0.5878], ["N", 0.4994, 0.331, 0.5898], ["N", 0.6717, 0.6692, 0.5883], ["N", 0.8314, 0.0008, 0.5895], ["N", 0.6655, 0.1674, 0.5892], ["N", 0.8319, 0.5028, 0.5903], ["N", 0.997, 0.8357, 0.5898], ["N", 0.9989, 0.3324, 0.5906], ["Ga", 0.1674, 0.6693, 0.5466], ["Ga", 0.3324, 0.0016, 0.5482], ["Ga", 0.1672, 0.166, 0.5493], ["Ga", 0.3324, 0.4987, 0.5472], ["Ga", 0.5012, 0.8347, 0.5466], ["Ga", 0.4987, 0.3309, 0.548], ["Ga", 0.6684, 0.6678, 0.547], ["Ga", 0.834, 0.0003, 0.5482], ["Ga", 0.6671, 0.1667, 0.5477], ["Ga", 0.8309, 0.5008, 0.5473], ["Ga", 0.9991, 0.8341, 0.5483], ["Ga", 0.9999, 0.3306, 0.5476], ["N", 0.0, 0.5, 0.5338], ["N", 0.1667, 0.8333, 0.5338], ["N", 0.0, 0.0, 0.5338], ["N", 0.1667, 0.3333, 0.5338], ["N", 0.3333, 0.6667, 0.5338], ["N", 0.3333, 0.1667, 0.5338], ["N", 0.5, 0.5, 0.5338], ["N", 0.6667, 0.8333, 0.5338], ["N", 0.5, 0.0, 0.5338], ["N", 0.6667, 0.3333, 0.5338], ["N", 0.8333, 0.6667, 0.5338], ["N", 0.8333, 0.1667, 0.5338], ["Ga", 0.0, 0.5, 0.4917], ["Ga", 0.1667, 0.8333, 0.4917], ["Ga", 0.0, 0.0, 0.4917], ["Ga", 0.1667, 0.3333, 0.4917], ["Ga", 0.3333, 0.6667, 0.4917], ["Ga", 0.3333, 0.1667, 0.4917], ["Ga", 0.5, 0.5, 0.4917], ["Ga", 0.6667, 0.8333, 0.4917], ["Ga", 0.5, 0.0, 0.4917], ["Ga", 0.6667, 0.3333, 0.4917], ["Ga", 0.8333, 0.6667, 0.4917], ["Ga", 0.8333, 0.1667, 0.4917], ["N", 0.1667, 0.6667, 0.4779], ["N", 0.3333, 1.0, 0.4779], ["N", 0.1667, 0.1667, 0.4779], ["N", 0.3333, 0.5, 0.4779], ["N", 0.5, 0.8333, 0.4779], ["N", 0.5, 0.3333, 0.4779], ["N", 0.6667, 0.6667, 0.4779], ["N", 0.8333, 1.0, 0.4779], ["N", 0.6667, 0.1667, 0.4779], ["N", 0.8333, 0.5, 0.4779], ["N", 0.0, 0.8333, 0.4779], ["N", 1.0, 0.3333, 0.4779], ["Ga", 0.1667, 0.6667, 0.4358], ["Ga", 0.3333, 1.0, 0.4358], ["Ga", 0.1667, 0.1667, 0.4358], ["Ga", 0.3333, 0.5, 0.4358], ["Ga", 0.5, 0.8333, 0.4358], ["Ga", 0.5, 0.3333, 0.4358], ["Ga", 0.6667, 0.6667, 0.4358], ["Ga", 0.8333, 1.0, 0.4358], ["Ga", 0.6667, 0.1667, 0.4358], ["Ga", 0.8333, 0.5, 0.4358], ["Ga", 0.0, 0.8333, 0.4358], ["Ga", 1.0, 0.3333, 0.4358], ["N", 0.0, 0.5, 0.4221], ["N", 0.1667, 0.8333, 0.4221], ["N", 0.0, 0.0, 0.4221], ["N", 0.1667, 0.3333, 0.4221], ["N", 0.3333, 0.6667, 0.4221], ["N", 0.3333, 0.1667, 0.4221], ["N", 0.5, 0.5, 0.4221], ["N", 0.6667, 0.8333, 0.4221], ["N", 0.5, 0.0, 0.4221], ["N", 0.6667, 0.3333, 0.4221], ["N", 0.8333, 0.6667, 0.4221], ["N", 0.8333, 0.1667, 0.4221], ["Ga", 0.0, 0.5, 0.38], ["Ga", 0.1667, 0.8333, 0.38], ["Ga", 0.0, 0.0, 0.38], ["Ga", 0.1667, 0.3333, 0.38], ["Ga", 0.3333, 0.6667, 0.38], ["Ga", 0.3333, 0.1667, 0.38], ["Ga", 0.5, 0.5, 0.38], ["Ga", 0.6667, 0.8333, 0.38], ["Ga", 0.5, 0.0, 0.38], ["Ga", 0.6667, 0.3333, 0.38], ["Ga", 0.8333, 0.6667, 0.38], ["Ga", 0.8333, 0.1667, 0.38], ["N", 0.1667, 0.6667, 0.3662], ["N", 0.3333, 1.0, 0.3662], ["N", 0.1667, 0.1667, 0.3662], ["N", 0.3333, 0.5, 0.3662], ["N", 0.5, 0.8333, 0.3662], ["N", 0.5, 0.3333, 0.3662], ["N", 0.6667, 0.6667, 0.3662], ["N", 0.8333, 1.0, 0.3662], ["N", 0.6667, 0.1667, 0.3662], ["N", 0.8333, 0.5, 0.3662], ["N", 0.0, 0.8333, 0.3662], ["N", 1.0, 0.3333, 0.3662], ["H", 0.3333, 1.0, 0.3443], ["H", 0.1667, 0.1667, 0.3443], ["H", 0.3333, 0.5, 0.3443], ["H", 0.5, 0.8333, 0.3443], ["H", 0.6667, 0.6667, 0.3443], ["H", 0.6667, 0.1667, 0.3443], ["H", 0.8333, 0.5, 0.3443], ["H", 0.0, 0.8333, 0.3443], ["H", 1.0, 0.3333, 0.3443], ["Ga", 0.0019, 0.5019, 0.0], ["Ga", 0.1726, 0.8341, 0.9956], ["Ga", 0.0017, 0.999, 0.9975], ["Ga", 0.1659, 0.3278, 0.9992], ["Ga", 0.3315, 0.6631, 0.001], ["Ga", 0.3312, 0.1644, 0.9973], ["Ga", 0.4951, 0.4955, 0.0002], ["Ga", 0.6672, 0.8371, 0.0098], ["Ga", 0.5004, 0.0023, 0.0007], ["Ga", 0.6663, 0.3331, 0.9995], ["Ga", 0.8393, 0.6678, 0.0003], ["Ga", 0.8315, 0.1688, 0.0008], ["N", 0.1658, 0.6682, 0.0138], ["N", 0.3342, 0.0001, 0.0134], ["N", 0.1656, 0.163, 0.014], ["N", 0.3316, 0.4963, 0.0146], ["N", 0.4988, 0.8343, 0.0151], ["N", 0.5001, 0.3317, 0.0131], ["N", 0.6679, 0.6674, 0.0131], ["N", 0.8366, 0.0036, 0.0142], ["N", 0.6664, 0.168, 0.0142], ["N", 0.8331, 0.4989, 0.0137], ["N", 0.0044, 0.8339, 0.0127], ["N", 0.999, 0.3338, 0.0137], ["Ga", 0.1658, 0.6678, 0.0553], ["Ga", 0.3321, 1.0, 0.0549], ["Ga", 0.1672, 0.1665, 0.0552], ["Ga", 0.3323, 0.4987, 0.0558], ["Ga", 0.497, 0.8335, 0.0571], ["Ga", 0.4991, 0.3315, 0.0551], ["Ga", 0.6669, 0.6641, 0.0565], ["Ga", 0.8376, 0.0036, 0.0567], ["Ga", 0.6665, 0.1671, 0.0559], ["Ga", 0.8336, 0.4992, 0.0556], ["Ga", 0.0023, 0.8344, 0.0547], ["Ga", 0.0009, 0.3343, 0.0555], ["N", 0.0, 0.5, 0.0696], ["N", 0.1667, 0.8333, 0.0696], ["N", 0.0, 0.0, 0.0696], ["N", 0.1667, 0.3333, 0.0696], ["N", 0.3333, 0.6667, 0.0696], ["N", 0.3333, 0.1667, 0.0696], ["N", 0.5, 0.5, 0.0696], ["N", 0.6667, 0.8333, 0.0696], ["N", 0.5, 0.0, 0.0696], ["N", 0.6667, 0.3333, 0.0696], ["N", 0.8333, 0.6667, 0.0696], ["N", 0.8333, 0.1667, 0.0696], ["Ga", 0.0, 0.5, 0.1117], ["Ga", 0.1667, 0.8333, 0.1117], ["Ga", 0.0, 0.0, 0.1117], ["Ga", 0.1667, 0.3333, 0.1117], ["Ga", 0.3333, 0.6667, 0.1117], ["Ga", 0.3333, 0.1667, 0.1117], ["Ga", 0.5, 0.5, 0.1117], ["Ga", 0.6667, 0.8333, 0.1117], ["Ga", 0.5, 0.0, 0.1117], ["Ga", 0.6667, 0.3333, 0.1117], ["Ga", 0.8333, 0.6667, 0.1117], ["Ga", 0.8333, 0.1667, 0.1117], ["N", 0.1667, 0.6667, 0.1255], ["N", 0.3333, 1.0, 0.1255], ["N", 0.1667, 0.1667, 0.1255], ["N", 0.3333, 0.5, 0.1255], ["N", 0.5, 0.8333, 0.1255], ["N", 0.5, 0.3333, 0.1255], ["N", 0.6667, 0.6667, 0.1255], ["N", 0.8333, 1.0, 0.1255], ["N", 0.6667, 0.1667, 0.1255], ["N", 0.8333, 0.5, 0.1255], ["N", 0.0, 0.8333, 0.1255], ["N", 1.0, 0.3333, 0.1255], ["Ga", 0.1667, 0.6667, 0.1676], ["Ga", 0.3333, 1.0, 0.1676], ["Ga", 0.1667, 0.1667, 0.1676], ["Ga", 0.3333, 0.5, 0.1676], ["Ga", 0.5, 0.8333, 0.1676], ["Ga", 0.5, 0.3333, 0.1676], ["Ga", 0.6667, 0.6667, 0.1676], ["Ga", 0.8333, 1.0, 0.1676], ["Ga", 0.6667, 0.1667, 0.1676], ["Ga", 0.8333, 0.5, 0.1676], ["Ga", 0.0, 0.8333, 0.1676], ["Ga", 1.0, 0.3333, 0.1676], ["N", 0.0, 0.5, 0.1813], ["N", 0.1667, 0.8333, 0.1813], ["N", 0.0, 0.0, 0.1813], ["N", 0.1667, 0.3333, 0.1813], ["N", 0.3333, 0.6667, 0.1813], ["N", 0.3333, 0.1667, 0.1813], ["N", 0.5, 0.5, 0.1813], ["N", 0.6667, 0.8333, 0.1813], ["N", 0.5, 0.0, 0.1813], ["N", 0.6667, 0.3333, 0.1813], ["N", 0.8333, 0.6667, 0.1813], ["N", 0.8333, 0.1667, 0.1813], ["Ga", 0.0, 0.5, 0.2234], ["Ga", 0.1667, 0.8333, 0.2234], ["Ga", 0.0, 0.0, 0.2234], ["Ga", 0.1667, 0.3333, 0.2234], ["Ga", 0.3333, 0.6667, 0.2234], ["Ga", 0.3333, 0.1667, 0.2234], ["Ga", 0.5, 0.5, 0.2234], ["Ga", 0.6667, 0.8333, 0.2234], ["Ga", 0.5, 0.0, 0.2234], ["Ga", 0.6667, 0.3333, 0.2234], ["Ga", 0.8333, 0.6667, 0.2234], ["Ga", 0.8333, 0.1667, 0.2234], ["N", 0.1667, 0.6667, 0.2372], ["N", 0.3333, 1.0, 0.2372], ["N", 0.1667, 0.1667, 0.2372], ["N", 0.3333, 0.5, 0.2372], ["N", 0.5, 0.8333, 0.2372], ["N", 0.5, 0.3333, 0.2372], ["N", 0.6667, 0.6667, 0.2372], ["N", 0.8333, 1.0, 0.2372], ["N", 0.6667, 0.1667, 0.2372], ["N", 0.8333, 0.5, 0.2372], ["N", 0.0, 0.8333, 0.2372], ["N", 1.0, 0.3333, 0.2372], ["H", 0.3333, 1.0, 0.2591], ["H", 0.1667, 0.1667, 0.2591], ["H", 0.3333, 0.5, 0.2591], ["H", 0.5, 0.8333, 0.2591], ["H", 0.6667, 0.6667, 0.2591], ["H", 0.6667, 0.1667, 0.2591], ["H", 0.8333, 0.5, 0.2591], ["H", 0.0, 0.8333, 0.2591], ["H", 1.0, 0.3333, 0.2591], ["Hf", 0.7833, 0.9633, 0.6625], ["La", 0.3126, 0.8188, 0.6726], ["La", 0.6659, 0.9371, 0.7936], ["O", 0.1863, 0.2906, 0.7261], ["Hf", 0.3002, 0.5136, 0.8711], ["O", 0.2673, 0.8558, 0.7873], ["La", 0.6614, 0.4902, 0.6727], ["Hf", 0.7167, 0.4568, 0.8749], ["Hf", 0.3274, 0.8263, 0.8267], ["O", 0.1388, 0.6352, 0.7512], ["O", 0.0182, 0.9903, 0.8252], ["O", 0.8285, 0.8646, 0.6964], ["O", 0.352, 0.1903, 0.6483], ["O", 0.3525, 0.5755, 0.7489], ["O", 0.3564, 0.708, 0.8574], ["N", 0.1447, 0.3208, 0.9594], ["La", 0.5713, 0.7018, 0.7146], ["O", 0.2434, 0.3113, 0.859], ["O", 0.0136, 0.3531, 0.9146], ["O", 0.8112, 0.1521, 0.9605], ["O", 0.0292, 0.1125, 0.9004], ["O", 0.1235, 0.9757, 0.7028], ["O", 0.6789, 0.5733, 0.7217], ["N", 0.9567, 0.713, 0.77], ["La", 0.1216, 0.4597, 0.7181], ["O", 0.6419, 0.8109, 0.6409], ["Hf", 0.6239, 0.6515, 0.8256], ["O", 0.6796, 0.8393, 0.8395], ["Hf", 0.116, 0.107, 0.8633], ["O", 0.5597, 0.1947, 0.7004], ["O", 0.242, 0.0765, 0.8966], ["O", 0.8429, 0.6675, 0.6459], ["O", 0.6854, 0.3304, 0.9592], ["Hf", 0.3507, 0.7559, 0.7605], ["Hf", 0.2968, 0.3846, 0.766], ["O", 0.4724, 0.4964, 0.7983], ["Hf", 0.1798, 0.499, 0.9394], ["O", 0.7771, 0.1138, 0.9032], ["Hf", 0.3566, 0.5219, 0.6577], ["O", 0.1067, 0.6622, 0.8276], ["O", 0.0015, 0.5097, 0.9592], ["Hf", 0.1146, 0.6603, 0.8737], ["N", 0.6252, 0.9788, 0.6912], ["Hf", 0.1177, 0.8205, 0.735], ["N", 0.9711, 0.9818, 0.6461], ["N", 0.8302, 0.4148, 0.784], ["O", 0.7991, 0.3427, 0.8529], ["Hf", 0.6374, 0.1427, 0.6629], ["O", 0.5459, 0.8121, 0.9183], ["O", 0.9774, 0.1821, 0.8498], ["Hf", 0.3994, 0.0793, 0.8705], ["Hf", 0.8603, 0.2662, 0.7664], ["Hf", 0.4158, 0.332, 0.8327], ["N", 0.5184, 0.2976, 0.8688], ["Hf", 0.8443, 0.5089, 0.9364], ["O", 0.2412, 0.8666, 0.8643], ["Hf", 0.978, 0.1629, 0.9379], ["O", 0.9008, 0.2569, 0.7247], ["O", 0.1849, 0.3627, 0.645], ["N", 0.9871, 0.9951, 0.9569], ["N", 0.3342, 0.6696, 0.9617], ["O", 0.6741, 0.5362, 0.9111], ["Hf", 0.5553, 0.0371, 0.7258], ["O", 0.5196, 0.0021, 0.9611], ["Hf", 0.0191, 0.592, 0.7881], ["Hf", 0.997, 0.843, 0.669], ["O", 0.3264, 0.6266, 0.6924], ["Hf", 0.6632, 0.1574, 0.9335], ["O", 0.1105, 0.9836, 0.7588], ["La", 0.6694, 0.4922, 0.7675], ["O", 0.6376, 0.1263, 0.7654], ["O", 0.4915, 0.0359, 0.9055], ["N", 0.904, 0.0373, 0.7747], ["La", 0.9824, 0.0703, 0.7265], ["O", 0.098, 0.4692, 0.8645], ["N", 0.0764, 0.3545, 0.7772], ["O", 0.5074, 0.5059, 0.961], ["O", 0.5544, 0.8596, 0.7474], ["O", 0.7517, 0.337, 0.9079], ["N", 0.3198, 0.1629, 0.9572], ["O", 0.7429, 0.5821, 0.8408], ["O", 0.439, 0.4611, 0.6905], ["La", 0.6564, 0.7043, 0.9393], ["O", 0.1471, 0.8381, 0.6434], ["La", 0.4163, 0.3391, 0.9243], ["O", 0.0597, 0.7148, 0.6983], ["Hf", 0.1633, 0.001, 0.938], ["O", 0.3273, 0.6719, 0.6386], ["N", 0.5118, 0.0279, 0.8358], ["Hf", 0.9189, 0.2848, 0.8775], ["O", 0.2235, 0.6722, 0.909], ["O", 0.678, 0.329, 0.6433], ["N", 0.2014, 0.8551, 0.9549], ["O", 0.479, 0.001, 0.6408], ["O", 0.8253, 0.6478, 0.9607], ["Hf", 0.6698, 0.235, 0.8198], ["Hf", 0.0222, 0.1891, 0.8058], ["O", 0.2339, 0.2448, 0.7996], ["La", 0.6025, 0.9188, 0.8761], ["N", 0.8063, 0.146, 0.6455], ["Hf", 0.9474, 0.8807, 0.7883], ["O", 0.3253, 0.488, 0.9114], ["O", 0.4772, 0.5315, 0.8548], ["O", 0.9353, 0.597, 0.8949], ["O", 0.7313, 0.745, 0.7883], ["N", 0.3405, 0.9087, 0.7302], ["N", 0.5364, 0.2897, 0.8045], ["O", 0.4258, 0.7544, 0.8001], ["Hf", 0.3649, 0.8296, 0.9374], ["O", 0.5178, 0.5204, 0.6386], ["La", 0.3464, 0.1039, 0.7807], ["La", 0.3342, 0.2099, 0.6955], ["O", 0.8162, 0.1739, 0.8078], ["O", 0.2885, 0.1149, 0.8392], ["O", 0.4109, 0.3018, 0.7504]]}, "definitions": "The barrier for holes is the channel's valence edge less the insulator's, and that for electrons is the insulator's conduction edge less the channel's. By our own rule, the glass's valence edge passes over one filled level for every 20 anions, which in oxides usually puts it 0.2 to 0.7 eV under the highest, and with nitrogen can put it further. Its conduction edge passes over up to as many empty levels that are spread over fewer than ten atoms.", "run_times": ["r²SCAN and HSE06 on the channel's crystal (4 atoms): 11 s on 16 vCPUs (Intel Xeon).", "melt, quench and vibrations of the glass with PET-MAD, 6 runs (99 atoms): 1,258 to 2,766 s each on 4 vCPUs (AMD EPYC, Intel Xeon).", "r²SCAN relaxation of the glass in the DFT code, 6 runs (99 atoms): 297 to 1,242 s each on 16 vCPUs (Intel Xeon).", "levels of the glass in the DFT code, once with HSE06 and twice with dielectric-dependent PBE0, 6 runs (99 atoms): 712 to 1,100 s each on 16 vCPUs (Intel Xeon).", "melt and quench of the insulator on the channel with PET-MAD, 10 runs (283 atoms): 1,078 to 2,027 s each on 16 vCPUs (AMD EPYC, Intel Xeon).", "r²SCAN relaxation of the stack in the DFT code, 10 runs (373 atoms): 507 to 1,505 s each on 16 vCPUs (Intel Xeon)."]}